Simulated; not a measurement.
{"formula": "YGaSi", "space_group": "Imma", "property": "phonon spectrum", "method": {"name": "harmonic phonons by finite displacements in r²SCAN", "program": "The DFT code for the forces and phonopy 4.13 for the interpolation, with our own scripts for the force constants and sums", "known_error": "In our tests on crystals that r²SCAN makes metals without moments, the entropy at 298 K was typically 2% from the measured one and at worst 13% too low (13 crystals), the highest optical frequency at Γ, without any longitudinal shift, typically 4% and at worst 14% (14), and the zone's boundary wasn't tested."}, "notes": ["The force constants are from frozen waves at 12 distinct wavevectors, on a superlattice that is at least 11 Å across. The softest waves were calculated again with more k-points.", "The electrons are smeared by 0.15 eV, which weakens any anomaly that comes from the Fermi surface.", "The sums over the modes are given whether or not the crystal survives to each temperature, and leave out anharmonicity, thermal expansion and the electrons' part.", "The k-points can move a metal's low modes far: in our tests a denser mesh raised one by half in one metal, and made a large imaginary one real in another.", "An instability that the Fermi surface causes between the calculated wavevectors could be missed, as could a weak one to a uniform strain.", "The Debye temperature is that of a Debye spectrum with the same mean frequency, and can lie far from the usual one, which rests on the sound waves.", "The dispersion's lines are in the reciprocal axes of the conventional cell, and run from Γ up to the wave that doubles the primitive cell. A point with * is interpolated, which is least sure for the lowest branches, and can make a real mode imaginary.", "Wavevectors q are in the reciprocal axes of the conventional cell."], "structure": {"cell": {"a": 4.116, "b": 4.138, "c": 13.954}, "sites": [["Y", "4e", 0, 0.25, 0.1315], ["Ga", "4e", 0, 0.25, 0.5416], ["Si", "4e", 0, 0.25, 0.7096]], "relaxed_in": "r²SCAN", "starting_structure": "a calculated one from the Alexandria database"}, "values": {"has_imaginary_modes": false, "highest_frequency_cm-1": 440, "optical_frequencies_at_gamma_cm-1": [35, 113, 117, 119, 136, 137, 153, 171, 178, 232, 242, 297, 362, 429, 429], "frequencies_at_zone_boundary_cm-1": {"q = (0, 0, 1)": [22, 62, 67, 85, 86, 119, 125, 133, 151, 163, 170, 170, 202, 237, 297, 363, 427, 431], "q = (1/2, 0, 1/2)": [73, 91, 96, 124, 128, 130, 131, 139, 150, 156, 200, 205, 208, 297, 300, 307, 425, 426], "q = (0, 1/2, 1/2)": [76, 81, 112, 127, 134, 135, 135, 146, 148, 154, 160, 215, 244, 250, 262, 359, 422, 428], "q = (1/2, 1/2, 0)": [94, 94, 126, 126, 135, 135, 141, 141, 145, 145, 236, 236, 251, 251, 305, 305, 425, 425]}, "dispersion_cm-1": {"(ζ, 0, 0)": {"ζ = 0": [0, 0, 0, 35, 113, 117, 119, 136, 137, 153, 171, 178, 232, 242, 297, 362, 429, 429], "ζ = 1/4*": [56, 63, 69, 86, 114, 131, 136, 145, 146, 162, 164, 179, 233, 247, 297, 347, 425, 440], "ζ = 1/2": [73, 96, 96, 119, 129, 130, 132, 140, 150, 156, 199, 205, 206, 297, 303, 304, 425, 426], "ζ = 3/4*": [53, 76, 82, 97, 103, 131, 147, 147, 149, 155, 166, 201, 215, 229, 297, 348, 424, 438], "ζ = 1": [22, 62, 67, 85, 86, 119, 125, 133, 151, 163, 170, 170, 202, 237, 297, 363, 427, 431]}, "(0, ζ, 0)": {"ζ = 0": [0, 0, 0, 35, 113, 117, 119, 136, 137, 153, 171, 178, 232, 242, 297, 362, 429, 429], "ζ = 1/4*": [58, 58, 76, 99, 120, 126, 140, 140, 141, 158, 172, 182, 230, 246, 286, 362, 424, 428], "ζ = 1/2": [78, 80, 121, 123, 128, 135, 138, 146, 148, 154, 159, 215, 244, 252, 261, 360, 422, 428], "ζ = 3/4*": [55, 73, 90, 102, 102, 135, 145, 146, 150, 166, 169, 182, 210, 241, 288, 360, 425, 429], "ζ = 1": [22, 62, 67, 85, 86, 119, 125, 133, 151, 163, 170, 170, 202, 237, 297, 363, 427, 431]}, "(0, 0, ζ)": {"ζ = 0": [0, 0, 0, 35, 113, 117, 119, 136, 137, 153, 171, 178, 232, 242, 297, 362, 429, 429], "ζ = 1/4*": [20, 21, 34, 39, 110, 113, 120, 139, 139, 155, 171, 177, 228, 241, 297, 362, 430, 430], "ζ = 1/2": [31, 38, 41, 74, 103, 103, 123, 142, 145, 159, 170, 174, 219, 239, 297, 363, 430, 431], "ζ = 3/4*": [25, 54, 58, 92, 93, 102, 125, 140, 149, 162, 170, 171, 207, 238, 297, 363, 428, 431], "ζ = 1": [22, 62, 67, 85, 86, 119, 125, 133, 151, 163, 170, 170, 202, 237, 297, 363, 427, 431]}}, "density_of_states": {"bin_width_cm-1": 25, "percent_of_modes": [0, 1, 5, 9, 10, 27, 6, 4, 5, 8, 3, 5, 1, 2, 2, 0, 4, 7]}, "mean_frequency_cm-1": 197, "mean_frequency_by_element_cm-1": {"Y": 137, "Ga": 167, "Si": 288}, "debye_temperature_of_the_mean_frequency_K": 378, "widest_gap_cm-1": 59, "branch_groups": [{"branches": 16, "range_cm-1": [0, 363], "kinetic_energy_percent": {"Y": 37, "Ga": 37, "Si": 26}}, {"branches": 2, "range_cm-1": [422, 440], "kinetic_energy_percent": {"Si": 95}}], "zero_point_energy_meV_per_atom": 36.7, "vibrational_free_energy_meV_per_atom": {"50 K": 36, "100 K": 33, "200 K": 16, "298 K": -11, "600 K": -137, "1000 K": -362}, "vibrational_entropy_J_per_K_mol_atoms": {"50 K": 2.8, "100 K": 10.0, "200 K": 22.3, "298 K": 31.0, "600 K": 47.6, "1000 K": 60.1}, "isochoric_heat_capacity_J_per_K_mol_atoms": {"50 K": 6.4, "100 K": 14.3, "200 K": 20.7, "298 K": 22.8, "600 K": 24.4, "1000 K": 24.7}, "isochoric_specific_heat_at_298_K_J_per_g_K": 0.366, "mean_on_site_force_constant_N_per_m": {"Y": 104, "Ga": 150, "Si": 159}, "rms_displacement_along_one_axis_at_298_K_Å": {"Y": 0.076, "Ga": 0.1, "Si": 0.082}, "rms_displacement_along_one_axis_at_0_K_Å": {"Y": 0.039, "Ga": 0.045, "Si": 0.051}, "rms_displacement_by_axis_at_298_K_Å": {"Y": {"a": 0.077, "b": 0.074, "c": 0.077}, "Ga": {"a": 0.141, "b": 0.073, "c": 0.071}, "Si": {"a": 0.081, "b": 0.093, "c": 0.072}}}, "ground_state": {"method": "r²SCAN", "program": "dft", "energy_above_hull_meV_per_atom": 0, "magnetic_order": "none"}, "notes_on_the_results": {"notes": ["The zone's boundary is listed only where a wave doubles the cell. The softest mode there has 97% of its kinetic energy on Ga, and moves the atoms mostly along a. Ga moves furthest.", "The remaining notes are on the crystal's structure and ground state.", "The crystal's relaxation began in space group C2/m with 6 atoms in the primitive cell, and ended within 0.03 Å of the higher symmetry of space group Imma."]}, "run_times": {"this_property": ["r²SCAN single point (6 atoms, 960 k-points): 28 s on 4 vCPUs (Intel Xeon).", "r²SCAN single point, 62 runs: from 21 s (6 atoms, 960 k-points) to 4.4 min (24 atoms, 240 k-points) on 16 vCPUs (Intel Xeon), summing to 85 min.", "phonopy, phonon spectrum and thermal properties from given force constants (6 atoms): 2 s on 4 vCPUs (Intel Xeon).", "phonopy, phonon density of states from given force constants (6 atoms): 1 s on 4 vCPUs (Intel Xeon).", "phonopy, phonon dispersion from given force constants (6 atoms): 2 s on 4 vCPUs (Intel Xeon).", "Together these used 23 vCPU-hours."]}}